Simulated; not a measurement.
{"formula": "BaPt2GaGe", "space_group": "I4mm", "property": "relaxed structure and formation energy", "method": {"name": "r²SCAN", "program": "our DFT code", "known_error": "On alloys and other crystals with few anions or none in our tests, it missed measured formation enthalpies by 0.05 eV per atom and volumes by 1.5% on average. Its competing phases and elements may have used any of our builds. Put on one zero, their energies agreed within 0.13 meV per atom in nine of ten, but about one magnetic run in fifty ended in another state."}, "notes": ["A learned potential took the relaxation's first steps, and DFT finished it. No distortion of lower symmetry was looked for, except any that an order of spins or orbitals brings, so the crystal may be unstable against one.", "The values with spin–orbit coupling rest on a further run, with no atom moved. All the others leave it out. In our tests on six compounds, our DFT code and VASP differed by 0.01 eV per atom on average in the coupling's effect on the formation energy.", "The hull is built from a list of measured and predicted phases of these elements, in the same method. Most of those were relaxed by a learned potential and then loosely by DFT, which in a few left the potential's cell as it was.", "In our tests the cohesive energies of 22 transition metals missed by 0.4 eV per atom on average, and a compound carries its elements' errors in proportion.", "The states at the Fermi level are averaged over about 0.1 eV.", "The formation energy is relative to bcc Ba, fcc Pt, α-Ga and diamond Ge.", "Our list of phases has no other structure of this formula, so none was compared."], "values": {"formation_energy_eV_per_atom": -0.807, "energy_above_hull_meV_per_atom": 89, "cohesive_energy_eV_per_atom": 4.83, "band_gap_eV": 0.0, "states_at_fermi_level_per_eV_per_atom": 0.46, "unenhanced_sommerfeld_coefficient_mJ_per_K2_per_mol_of_atoms": 1.09, "density_g_per_cm3": 10.07, "volume_Å3_per_atom": 22.09, "magnetic_order": "none", "formation_energy_with_spin_orbit_eV_per_atom": -0.78, "band_gap_with_spin_orbit_eV": 0.0, "states_at_fermi_level_with_spin_orbit_per_eV_per_atom": 0.47, "dimensions_of_bonding": 3, "is_polar": true, "nearest_neighbours_Å": {"Pt–Ge": 2.5, "Pt–Ga": 2.52, "Ba–Pt": 3.53}, "neighbours": {"Ba": "8 Pt (4 at 3.53 and 4 at 3.58 Å), 4 Ge at 3.54 Å and 4 Ga at 3.56 Å [1 more Ge at 3.94 Å]", "Pt": "2 Ge at 2.50 Å, 2 Ga at 2.52 Å, 4 Pt at 3.16 Å and 4 Ba (2 at 3.53 and 2 at 3.58 Å)", "Ga": "4 Pt at 2.52 Å, 1 Ge at 3.24 Å and 4 Ba at 3.56 Å", "Ge": "4 Pt at 2.50 Å, 1 Ga at 3.24 Å and 4 Ba at 3.54 Å [1 more Ba at 3.94 Å]"}, "lowest_mixture_of_other_formulas": [{"formula": "BaPtGe", "space_group": "P2_13", "share_of_atoms": 0.6, "formation_energy_eV_per_atom": -1.021, "structure_is_from": "the Materials Project"}, {"formula": "PtGa", "space_group": "P6_3/mmc", "share_of_atoms": 0.4, "formation_energy_eV_per_atom": -0.708, "structure_is_from": "Alexandria"}], "energy_above_that_mixture_meV_per_atom": 89}, "structure": {"cell": {"a": 4.463, "c": 11.088}, "sites": [["Ba", "2a", 0, 0, 0], ["Pt", "4b", 0, 0.5, 0.2471], ["Ga", "2a", 0, 0, 0.3522], ["Ge", "2a", 0, 0, 0.6446]], "relaxed_in": "r²SCAN", "before_relaxation": {"source": "a calculated one from the Alexandria database", "space_group": "I4mm", "cell": {"a": 4.519, "c": 11.043}, "sites": [["Ba", "2a", 0, 0, 0], ["Pt", "4b", 0, 0.5, 0.247], ["Ga", "2a", 0, 0, 0.3541], ["Ge", "2a", 0, 0, 0.643]]}}, "notes_on_the_results": {"notes": ["No lower state came from starting with parallel spins."]}, "run_times": {"relaxation_and_ground_state": ["The learned potential PET-MAD, first guess at the structure, which DFT may not use (5 atoms): 13 s on 4 vCPUs (Intel Xeon).", "Our DFT code, r²SCAN single point, 5 runs (5 atoms): from 5 s (75 k-points, spin-polarised) to 11 s (864 k-points) on 4 vCPUs, summing to 41 s.", "Our DFT code, r²SCAN relaxation (5 atoms, 400 k-points, 5 steps): 12 s on 4 vCPUs (AMD EPYC).", "Our DFT code, r²SCAN single point with band energies (5 atoms, 400 k-points, bands at 184 k-points): 16 s on 4 vCPUs (AMD EPYC).", "Our DFT code, r²SCAN single point with density of states (5 atoms, 243 k-points, 1,944-point k-mesh for the density of states): 13 s on 4 vCPUs (AMD EPYC).", "Our DFT code, r²SCAN+SOC single point with density of states (5 atoms, 243 k-points, 1,944-point k-mesh for the density of states): 13 s on 16 vCPUs (AMD EPYC).", "Together these used 9.8 vCPU-minutes."]}}